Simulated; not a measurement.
{"formula": "In2Ti6Si2O(PO4)12", "space_group": "R-3", "property": "spin–orbit splittings at the band edges", "method": {"name": "r²SCAN with spin–orbit coupling", "program": "dft", "known_error": "In our tests on 11 semiconductors with no atom heavier than tellurium, r²SCAN's split-off energies were typically 5% under the measured ones (in Carrier and Wei, arXiv:cond-mat/0403409), while its gaps are usually too narrow, and its spin splittings have had only one test against measurement (Sakano et al., arXiv:1205.3005)."}, "notes": ["The bands, and so the gap, were made self-consistent with spin–orbit coupling, with no atom moved.", "The crystal has an inversion, which with time reversal keeps every level twofold, so no band's spins are split.", "Coordinates of k are in the reciprocal axes of the conventional cell.", "The remaining notes are on the crystal's structure and ground state.", "In a wide-gap oxide of Ti, V, Nb, Ta, Mo or W, the gap in r²SCAN is typically 0 to 15% below the measured edge of absorption, by our tests."], "values": {"r²SCAN_gap_without_the_coupling_eV": 3.2, "r²SCAN_gap_with_the_coupling_eV": 3.2, "valence_top_at": "zone-boundary point k = (0, 0, 1.5)", "conduction_bottom_at": "zone-boundary point k = (0, 0.5, 1)", "valence_spin_splitting_meV": 0, "valence_spin_splitting_coefficient_α_eV_Å": 0, "conduction_spin_splitting_meV": 0, "conduction_spin_splitting_coefficient_α_eV_Å": 0}, "structure": {"cell": {"a": 8.499, "c": 44.765}, "sites": [["In", "6c", 0, 0, 0.3271], ["Ti", "6c", 0, 0, 0.1563], ["Ti", "6c", 0, 0, 0.2563], ["Ti", "6c", 0, 0, 0.4305], ["Si", "6c", 0, 0, 0.0357], ["P", "18f", 0.0013, 0.2859, 0.7928], ["P", "18f", 0.0008, 0.295, 0.6226], ["O", "3a", 0, 0, 0], ["O", "18f", 0.0005, 0.187, 0.4531], ["O", "18f", 0.0038, 0.1881, 0.5962], ["O", "18f", 0.0167, 0.184, 0.951], ["O", "18f", 0.0316, 0.2016, 0.7637], ["O", "18f", 0.0387, 0.1909, 0.2903], ["O", "18f", 0.0399, 0.2371, 0.6524], ["O", "18f", 0.0578, 0.8479, 0.8675], ["O", "18f", 0.061, 0.8531, 0.1823]], "relaxed_in": "r²SCAN", "starting_structure": "a calculated one from the Materials Project"}, "ground_state": {"method": "r²SCAN", "program": "dft", "energy_above_hull_meV_per_atom": 0, "magnetic_order": "none"}, "notes_on_the_results": {"notes": ["Without the coupling, neither edge is a threefold level that lies clear of the other bands, so no split-off energy is given."]}, "run_times": {"this_property": ["r²SCAN+SOC single point with band energies (71 atoms, 16 k-points, with a search for the band edges over many further k-points): 47 s on 16 vCPUs (AMD EPYC)."]}}